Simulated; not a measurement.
{"formula": "CaSn3O(PO4)3", "space_group": "P2_1/m", "property": "plasma frequency and Fermi velocity", "method": {"name": "r²SCAN", "program": "The DFT code and BoltzTraP2 26.3.1", "known_error": "In our tests on 28 metals, its plasma frequencies missed the measured ones by 13% in the median and were mostly too high, most of all in the magnets Fe and FeSn, at 1.7 and 2.6 times the measured."}, "notes": ["BoltzTraP2 interpolated the bands from 16853 irreducible k-points. The sums over the Fermi surface are at 300 K, without spin–orbit coupling. The plasma frequency is Drude's, unscreened. All electrons are taken to have one mean free path λ, which isn't calculated. Correlations that make electrons heavier are left out."], "caution": "Some of these results are doubtful; see the notes after them.", "structure": {"cell": {"a": 7.671, "b": 6.722, "c": 11.029, "beta": 99.31}, "sites": [["Ca", "2e", 0.3449, 0.25, 0.7932], ["Sn", "2a", 0, 0, 0], ["Sn", "2e", 0.328, 0.25, 0.2441], ["Sn", "2e", 0.7415, 0.25, 0.4586], ["P", "2e", 0.1885, 0.25, 0.5169], ["P", "2e", 0.6629, 0.25, 0.0908], ["P", "2e", 0.7629, 0.25, 0.7558], ["O", "2e", 0.0086, 0.25, 0.4357], ["O", "2e", 0.1354, 0.25, 0.0967], ["O", "2e", 0.3242, 0.25, 0.423], ["O", "2e", 0.5244, 0.25, 0.9787], ["O", "2e", 0.5771, 0.25, 0.2114], ["O", "2e", 0.8726, 0.25, 0.655], ["O", "2e", 0.8997, 0.25, 0.8805], ["O", "4f", 0.2194, 0.5587, 0.8969], ["O", "4f", 0.2292, 0.0723, 0.604], ["O", "4f", 0.3592, 0.5673, 0.2431]], "relaxed_in": "r²SCAN", "starting_structure": "a calculated one from the Materials Project"}, "values": {"plasma_frequency_eV": 1.1, "rms_fermi_velocity_1e5_m_per_s": 3.87, "resistivity_times_mean_free_path_1e-16_ohm_m2": 164, "lowest_plasma_frequency_eV": 0.12, "highest_plasma_frequency_eV": 1.89, "resistivity_times_mean_free_path_along_best_axis_1e-16_ohm_m2": 57.0, "resistivity_times_mean_free_path_along_worst_axis_1e-16_ohm_m2": null}, "ground_state": {"method": "r²SCAN", "program": "dft", "energy_above_hull_meV_per_atom": 132, "magnetic_order": "none"}, "notes_on_the_results": {"notes": ["The plasma frequency is 1.89 eV along b, 0.27 at 4° from the normal to the bc plane and 0.12 at 4° from c, with a root mean square of 1.10. On their own k-mesh, these sums have 0.044 states per eV and atom at the Fermi level.", "The resistivity times λ is 57.0 × 10⁻¹⁶ Ω m² along b, 1700 at 4° from a and 7700 at 4° from the normal to the ab plane, with a harmonic mean of 164. A product of over 999 isn't given as a value, since it is only rough, and the k-mesh's noise can make it far too low.", "A plasma frequency under 0.2 eV may be mostly the k-mesh's noise.", "Its free electrons move almost only along one direction. Such a metal often opens a gap by a Peierls distortion, which needs a larger cell or less symmetry than the relaxation allows.", "The remaining notes are on the crystal's structure and ground state.", "The ground state's Fermi level lies about 2.2 eV above a gap of about 0.5 eV, with 6 electrons between them for every 40 atoms, and about 0.5 eV below a gap of about 0.4 eV, with 2 holes between them for every 40 atoms."]}, "run_times": {"this_property": ["r²SCAN single point with band energies, 31 runs (40 atoms, 80 k-points): from 49 s (bands at 320 k-points) to 8.8 min (bands at 1,204 k-points) on 16 vCPUs, summing to 90 min.", "BoltzTraP2, band interpolation and Boltzmann transport, 5 runs (40 atoms, 2 bands): from 3 s (46 irreducible k-points) to 27 s (2,116 irreducible k-points) on 4 vCPUs (AMD EPYC), summing to 41 s.", "BoltzTraP2, band interpolation and Boltzmann transport, 2 runs (40 atoms, 2 bands): 91 s (5,902 irreducible k-points) and 16 min (16,853 irreducible k-points) on 32 vCPUs (AMD EPYC).", "Together these used 33 vCPU-hours."]}}